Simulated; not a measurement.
{"formula": "Ca5Ag2Cd", "space_group": "I4/mcm", "property": "Bader charges", "method": {"name": "r²SCAN, with Bader's analysis of the density", "program": "our DFT code", "known_error": "In our tests on over 100 crystals, our DFT code's and VASP's mean charges of an element differed by 0.01 e in the median, and by about 0.3 e at most, in perchlorates, where our DFT code's match a calculation with all the electrons."}, "notes": ["A Bader charge is not an oxidation state: in a salt it's usually smaller, and in an alloy it also counts how the atoms share the space.", "Our own script averages the atoms' charges, and gives any maximum of the density on a bond between two like atoms of a non-metal or metalloid to those atoms.", "Electrons between the atoms, as in an electride, count as an atom's unless the density has a maximum there."], "values": {"mean_charges_e": {"Ca": 1.25, "Ag": -1.8, "Cd": -2.66}, "mean_basin_volumes_Å3": {"Ca": 18.3, "Ag": 42.7, "Cd": 66.2}}, "structure": {"cell": {"a": 8.097, "c": 14.843}, "sites": [["Ca", "4c", 0, 0, 0], ["Ca", "16l", 0.1681, 0.6681, 0.143], ["Ag", "8h", 0.3756, 0.8756, 0], ["Cd", "4a", 0, 0, 0.25]], "relaxed_in": "r²SCAN", "starting_structure": "a calculated one from the Materials Cloud three-dimensional crystals database, as copied in the data set Massive Atomic Diversity"}, "ground_state": {"method": "r²SCAN", "program": "our DFT code", "energy_above_hull_meV_per_atom": 0, "magnetic_order": "none"}, "run_times": {"this_property": ["Our DFT code, r²SCAN single point with Bader charges (16 atoms, 200 k-points): 17 s on 16 vCPUs (AMD EPYC)."]}}